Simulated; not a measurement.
{"formula": "Y2Fe14B", "space_group": "P4_2/mnm", "property": "sound speeds, the Debye temperature, and rough estimates of the thermal conductivity", "method": {"name": "Christoffel's equation for sound, starting from the crystal as relaxed in revPBE+D3", "program": "dft", "run_in": "revPBE+D3", "by_quantity": ["Debye temperature, longitudinal speed of sound, transverse speed of sound: revPBE+D3, from the elastic constants"], "in_general": "The elastic constants, from strained cells in the ground state's own method, give the speeds and the Debye temperature. Cahill's model gives the conductivity of a glass, and Slack's formula a rough one for the crystal, with no scattering calculated and the anharmonicity guessed from Poisson's ratio. In our test on 51 measured crystals, with r²SCAN's elastic constants, Slack's was typically off by a factor of 2.6, either way. The ground state's own program gives the stresses. Our own scripts fit the elastic constants to them, and apply the published formulas."}, "structure": {"cell": {"a": 8.626, "c": 11.762}, "sites": [["Y", "4f", 0.1422, 0.1422, 0], ["Y", "4g", 0.2667, 0.7333, 0], ["Fe", "4c", 0, 0.5, 0], ["Fe", "4e", 0, 0, 0.3839], ["Fe", "8j", 0.1828, 0.1828, 0.254], ["Fe", "8j", 0.4028, 0.4028, 0.3005], ["Fe", "16k", 0.0376, 0.6417, 0.1741], ["Fe", "16k", 0.0663, 0.7242, 0.3738], ["B", "4f", 0.3751, 0.3751, 0]], "relaxed_in": "revPBE+D3", "starting_structure": "a measured one from the Crystallography Open Database"}, "values": {"longitudinal_sound_speed_of_a_polycrystal_in_km/s": 5.79, "shear_sound_speed_of_a_polycrystal_in_km/s": 3.27, "Debye_mean_of_the_sound_speeds_in_km/s": 3.64, "highest_sound_speed_in_any_direction_in_km/s": 5.92, "lowest_sound_speed_in_any_direction_in_km/s": 3.01, "acoustic_impedance_of_a_polycrystal_in_MRayl": 42.7, "Debye_temperature_from_the_elastic_constants_in_K": 462, "least_lattice_thermal_conductivity_at_300_K_by_Cahill's_model_in_W/(m_K)": 1.08, "lattice_thermal_conductivity_at_300_K_by_Slack's_formula_in_W/(m_K)": null}, "notes_on_the_results": {"notes": ["Sound, from the elastic constants by the DFT code's revPBE+D3: in a polycrystal 5.79 km/s lengthwise and 3.27 in shear, from a bulk modulus of 142 GPa, a shear modulus of 78.9 GPa and a density of 7.37 g/cm³. Its acoustic impedance is 42.7 MRayl.", "The three waves' speeds in km/s are 5.92, 3.27 and 3.01 along a; 5.86, 3.27 and 3.27 along c. Over all directions they range from 3.01 to 5.92.", "Debye temperature: 462 K, from a mean speed of 3.64 km/s, which is over the single crystal's directions and weights the slowest waves most.", "Cahill's model gives 1.08 W/(m K) at 300 K for the conductivity that its lattice would have as a glass, which is roughly the least that it could have.", "In revPBE+D3 it is a metal, whose electrons carry and scatter heat, so Slack's estimate is left out."]}, "run_times": {"this_calculation": ["revPBE+D3 relaxation in a fixed cell for the elastic constants, 4 runs (68 atoms, 144 k-points, spin-polarised): from 25 min to 85 min (both of those: 6 steps) on 32 vCPUs (AMD EPYC), summing to 4.4 h.", "revPBE+D3 relaxation in a fixed cell for the elastic constants (68 atoms, 144 k-points, spin-polarised, 5 steps): 30 min on 16 vCPUs (AMD EPYC).", "Together these used 147 vCPU-hours."]}}